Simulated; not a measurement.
{"formula": "LaCeHgO2", "space_group": "I4mm", "property": "band gap", "method": {"name": "HSE06, without phonons or spin–orbit coupling", "program": "dft", "known_error": "In our tests HSE06 left no gap in two magnets that are measured to have one of about 1 eV or more."}, "notes": ["The calculation keeps the crystal's symmetry, so it could miss a gap that needs orbitals or charges to order, or atoms to pair.", "The remaining notes are on the crystal's structure and ground state.", "r²SCAN leaves the 4f electron of trivalent Ce at the Fermi level, which can make an insulator a metal. A partly filled 4f shell has several states in r²SCAN, and a calculation can end in one that is up to 0.1 eV per atom above the lowest.", "Without a U, r²SCAN can turn an insulating oxide or halide with moments into a metal.", "r²SCAN can give a metal moments that are too large, or that the real one lacks, and can choose the wrong order."], "caution": "Some of these results are doubtful; see the notes after them.", "structure": {"cell": {"a": 4.118, "c": 12.841}, "sites": [["La", "2a", 0, 0, 0], ["Ce", "2a", 0, 0, 0.3182], ["Hg", "2a", 0, 0, 0.6564], ["O", "4b", 0, 0.5, 0.4038]], "relaxed_in": "r²SCAN", "starting_structure": "a calculated one from the Alexandria database"}, "values": {"band_gap_eV": 0.0}, "ground_state": {"method": "r²SCAN", "program": "dft", "energy_above_hull_meV_per_atom": 0, "band_gap_eV": 0.0, "band_gap_with_spin_orbit_eV": 0.0, "magnetic_order": "ferromagnetic", "kind_of_order_is_decided_in_this_method": false}, "notes_on_the_results": {"notes": ["Neither spin has a gap at the Fermi level in HSE06.", "HSE06's state is the lower of two that were found with the d or f orbitals filled differently, by 23 meV per atom.", "The remaining notes are on the crystal's structure and ground state.", "The magnetic order is undecided, since the states that were compared may fill their orbitals differently."]}, "run_times": {"this_property": ["HSE06 single point with band energies, 2 runs (5 atoms, 147 k-points, bands at 6 k-points, spin-polarised): 17 to 63 min each on 16 vCPUs.", "PBEsol+U single point, 2 runs (5 atoms, 32 k-points, spin-polarised): 8 to 17 s each on 4 vCPUs (Intel Xeon).", "PBEsol+U search for the lowest filling of the orbitals (5 atoms, 32 k-points, spin-polarised, light settings): 12 s on 4 vCPUs (Intel Xeon).", "Together these used 21 vCPU-hours."]}}